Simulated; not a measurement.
{"formula": "SrSn(PO4)2", "space_group": "C2/c", "property": "point defect", "of": {"defect": "interstitial H"}, "method": {"name": "DD-RSH-CAM supercell at one k-point, with the atoms held where r²SCAN left them after a search in PBEsol, and corrected for its size", "program": "VASP 6.6.1, with our DFT code for the band gap and the permittivities, and pydefect 0.10.1 for the correction", "known_error": "Hydrogen's levels were 0.13 eV from measured ones on average in eight semiconductors, though in wide gaps it came out deep where a shallow state is also seen."}, "notes": ["Charges from +1 to −1 were calculated, in a supercell of 96 atoms whose images lie 9.7 Å apart. There, at one mean-value k-point, away from Γ, VASP relaxed eleven defect structures with PBEsol, and then, with r²SCAN, the best at each charge that the defect held. A relaxation stops, often at its first step in the second functional, once it is predicted to gain under 4 meV more in the first or 8 meV in the second, and that gain is counted. One that runs out of steps may have up to 50 meV left. The size correction (after Kumagai and Oba) uses a static permittivity of 6.5 to 9.5 by axis.", "VASP then ran DD-RSH-CAM on three of the defect's structures and on the perfect cell, with the atoms held. Those are the states that were stable in r²SCAN or might become so, and the hybrid hasn't tested any other charge. The valence-band top is the perfect cell's highest level, moved by r²SCAN's step from its k-point to the true top, and the gap of 8.4 eV is DD-RSH-CAM's by our DFT code. These values leave out spin–orbit coupling, which hardly changes the ground state's gap. DD-RSH-CAM's share of exact exchange falls from 100% at short range to 36% at long range, which is the inverse of the crystal's electronic permittivity, and is half way between at 0.3 Å.", "Only its likeliest places were calculated, so a lower one may have been missed. Only the nearest neighbours are listed, so longer bonds may be left out.", "In our tests on nine oxides of Zn, Cd or main-group metals, DD-RSH-CAM's gap was always wider than the measured one, by 0.7 eV on average. So this gap may be too wide, and levels may lie nearer one edge or both than is given.", "The remaining notes are on the crystal's structure and ground state.", "The gap in r²SCAN is typically 20 to 30% too narrow, by our tests."], "caution": "Some of these results are doubtful; see the notes after them.", "values": {"host_band_gap_eV": 8.39, "stable_charges": [1, -1], "transition_levels": [{"charges": "+1/-1", "above_valence_band_eV": 6.02, "below_conduction_band_eV": 2.37}]}, "structure": {"cell": {"a": 16.746, "b": 5.24, "c": 8.133, "beta": 115.98}, "sites": [["Sr", "4e", 0, 0.6796, 0.25], ["Sn", "4c", 0.25, 0.25, 0], ["P", "8f", 0.1416, 0.2383, 0.258], ["O", "8f", 0.0513, 0.2801, 0.1012], ["O", "8f", 0.1416, 0.0197, 0.8544], ["O", "8f", 0.1584, 0.459, 0.3983], ["O", "8f", 0.2209, 0.2297, 0.2127]], "relaxed_in": "r²SCAN", "starting_structure": "a measured one from the Crystallography Open Database"}, "ground_state": {"method": "r²SCAN", "program": "our DFT code", "energy_above_hull_meV_per_atom": 0, "magnetic_order": "none"}, "notes_on_the_results": {"notes": ["As the Fermi level rises through the gap, the defect's charge goes from +1 to −1. (+1/−1) lies 6.02 eV above the valence-band top and 2.37 eV below the conduction-band bottom. It takes more than one electron at once (negative U), and there the charge 0 lies 0.81 eV higher.", "Counting from the valence-band top, the study from r²SCAN's energies, in HSE06's gap of 5.8 eV, has (+1/−1) at 4.21 eV. That puts (+1/−1) 1.62 eV below HSE06's conduction-band bottom.", "At a charge of +1, it has 1 O at 0.98 Å. At a charge of −1, it has 1 Sn at 1.68 Å, and 2 O atoms have moved 1.3 to 1.6 Å away from it.", "At a charge of −1, DD-RSH-CAM leaves a force of 1.2 eV/Å, net of any in the perfect cell, on an atom, so that state might gain up to some tenths of an eV by relaxing."]}, "run_times": {"this_property": ["Our DFT code, r²SCAN DFPT permittivity and Born charges with their ground state (24 atoms, 36 k-points, further k-points of its own for the field's response): 10 s on 16 vCPUs (AMD EPYC).", "Our DFT code, RPA@r²SCAN dielectric matrix at one q-point with its ground state (24 atoms, 3 k-points, 1,338 empty bands, 150 eV screening cutoff): 30 s on 16 vCPUs (AMD EPYC).", "Our DFT code, DD-RSH-CAM single point (24 atoms, 16 k-points): 55 s on 16 vCPUs (AMD EPYC).", "Our DFT code, r²SCAN single point (24 atoms, 36 k-points): 17 s on 4 vCPUs (AMD EPYC).", "Our DFT code, HSE06 single point (24 atoms, 16 k-points): 40 s on 16 vCPUs (AMD EPYC).", "Our DFT code, r²SCAN single point with band energies (24 atoms, 72 k-points, bands at 4 k-points): 8 s on 16 vCPUs (AMD EPYC).", "Our DFT code, r²SCAN DFPT Γ-point phonons, permittivity and Born charges with their ground state (24 atoms, 36 k-points, further k-points of its own for the field's response): 44 s on 16 vCPUs (AMD EPYC).", "pydefect, finite-size charge corrections, 13 runs: 2 to 4 s each on 4 vCPUs, summing to 36 s.", "Its runs, timed or not, include those on the perfect crystal, and the semilocal search for the defect's structures."]}}